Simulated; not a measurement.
{"formula": "BaSr2S3", "space_group": "Immm", "property": "effective masses", "method": {"name": "r²SCAN+rVV10 without spin–orbit coupling or phonons, as the bare bands' conductivity masses, averaged over each edge's carriers at 300 K", "program": "The DFT code and BoltzTraP2 26.3.1", "known_error": "In our tests against HSE06 with spin–orbit coupling, r²SCAN's mean masses were 8% off for the electrons of 12 semiconductors and 13% off for the holes of nine, which were mostly too light."}, "notes": ["A carrier's mass is the harmonic mean over directions.", "The distance to the next band is the least at one k-point, among the states within 0.1 eV of the edge.", "Coordinates of k are in the reciprocal axes of the conventional cell.", "The remaining notes are on the crystal's structure and ground state.", "The gap in r²SCAN+rVV10 is typically 20 to 30% too narrow, by our tests."], "caution": "The crystal's structure or ground state is in some doubt; see the notes after the results.", "values": {"electron_mass_mₑ": 0.43, "electron_masses_by_direction_mₑ": {"along a": 0.41, "along c": 0.43, "along b": 0.46}, "electron_density_of_states_mass_mₑ": 0.95, "effective_density_of_conduction_states_at_300_K_per_cm3": 2.3e+19, "conduction_bottom_at": "zone-boundary point k = (0, 0, 1)", "distance_to_the_next_conduction_band_eV": 0.61, "hole_mass_mₑ": 0.89, "hole_masses_by_direction_mₑ": {"along b": 0.59, "along c": 1.2, "along a": 1.2}, "hole_density_of_states_mass_mₑ": 1.8, "effective_density_of_valence_states_at_300_K_per_cm3": 6e+19, "valence_top_at": "Γ", "distance_to_the_next_valence_band_eV": 0.0}, "structure": {"cell": {"a": 4.332, "b": 6.165, "c": 13.056}, "sites": [["Ba", "2a", 0, 0, 0], ["Sr", "4i", 0, 0, 0.3335], ["S", "2d", 0.5, 0, 0.5], ["S", "4j", 0.5, 0, 0.1751]], "relaxed_in": "r²SCAN+rVV10", "starting_structure": "a calculated one from the Alexandria database"}, "ground_state": {"method": "r²SCAN+rVV10", "program": "dft", "energy_above_hull_meV_per_atom": 19, "magnetic_order": "none"}, "notes_on_the_results": {"notes": ["The remaining notes are on the crystal's structure and ground state.", "Another structure of this formula, one from OQMD in space group P-3m1, lies 7 meV per atom below the crystal."]}, "run_times": {"this_property": ["r²SCAN+rVV10 single point with band energies (6 atoms, 48 k-points, bands at 65 k-points): 15 s on 4 vCPUs (Intel Xeon).", "r²SCAN+rVV10 single point with band energies, 5 runs (6 atoms, 48 k-points): from 8 s (bands at 259 k-points) to 12 s (bands at 320 k-points) on 16 vCPUs (Intel Xeon), summing to 49 s.", "BoltzTraP2, band interpolation and Boltzmann transport (6 atoms, 6 bands, 807 irreducible k-points): 37 s on 4 vCPUs (AMD EPYC).", "Together these used 17 vCPU-minutes."]}}